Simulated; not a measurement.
{"formula": "Rh2VSn", "space_group": "I4/mmm", "property": "relaxed structure and ground state", "method": {"name": "optB86b-vdW", "program": "VASP 6.6.1", "in_general": "The crystal is relaxed with density functional theory in VASP, a plane-wave PAW code, using optB86b-vdW, a nonlocal van der Waals functional, with spin. DFT starts from a learned potential's guess (PET-MAD or PET-OMat) where that lies near the starting structure, and from the starting structure too where the guess goes far. A few collinear magnetic orders are tried wherever a moment survives, and the relaxation keeps the starting symmetry unless such an order lowers it. All this is at 0 K, for perfectly ordered crystals, without zero-point energy, spin–orbit coupling or a Hubbard U. VASP gives the energies, forces and stresses, and our own optimiser moves the atoms and the cell, with the stress corrected for the finite cutoff.", "caveats": ["This functional's exchange is a GGA's, which makes a magnetic insulator's gap far too narrow, or closes it. In our test rev-vdW-DF2 gave NiCl₂ 1.0 eV, where HSE06 gave 4.2."]}, "notes": ["This functional's exchange is a GGA's, which makes a magnetic insulator's gap far too narrow, or closes it. In our test rev-vdW-DF2 gave NiCl₂ 1.0 eV, where HSE06 gave 4.2."], "caution": "Some of these results are doubtful; see the notes after them.", "structure": {"cell": {"a": 4.047, "c": 7.361}, "sites": [["Rh", "4d", 0, 0.5, 0.25], ["V", "2a", 0, 0, 0], ["Sn", "2b", 0, 0, 0.5]], "relaxed_in": "optB86b-vdW", "starting_structure": "a measured one from the Crystallography Open Database", "before_relaxation": {"space_group": "I4/mmm", "cell": {"a": 4.062, "c": 7.291}, "sites": [["Rh", "4d", 0, 0.5, 0.25], ["V", "2a", 0, 0, 0], ["Sn", "2b", 0, 0, 0.5]]}}, "values": {"volume_Å3_per_atom": 15.07, "density_g_per_cm3": 10.34, "formation_energy_eV_per_atom": -0.408, "band_gap_eV": 0.0, "magnetic_order": "ferromagnetic", "net_spin_moment_μB_per_formula_unit": 1.22, "largest_atomic_spin_moment_μB": 1.08}, "measured": ["Measured at an unlisted temperature: a = 4.062 Å and c = 7.291 Å (Suits, Solid State Communications 18, 423, 1976; COD 1522974). The relaxed volume is 0.2% larger."], "notes_on_the_results": {"notes": ["Relaxed Rh₂VSn: space group I4/mmm, 4 atoms in the primitive cell, 15.07 Å³ per atom, 10.34 g/cm³", "Neighbours: Rh has 4 V at 2.74 Å, 4 Sn at 2.74 Å and 4 Rh at 2.86 Å [cuboctahedron]. V has 8 Rh at 2.74 Å and 4 Sn at 2.86 Å [cuboctahedron]. Sn has 8 Rh at 2.74 Å and 4 V at 2.86 Å [cuboctahedron].", "Formation energy: −0.408 eV per atom, from fcc Rh (space group Fm-3m), bcc V (space group Im-3m) and white Sn (space group I4_1/amd; optB86b-vdW puts this form 23 meV per atom lower than grey Sn).", "Magnetism: undecided, since the lowest states are too close to rank with confidence. One has opposed spins and no net moment, and the results here are for another, which is ferromagnetic, with a net moment of 1.22 μB per formula unit (μ₀M = 0.236 T). The moments within atomic spheres, whose radii are about 0.4 of each atom's shortest bond and so grow with it, are V 1.08 μB.", "This is the lowest state found from seven collinear starts. On the structure relaxed from parallel spins, rougher runs with fewer k-points give the states these energies in meV per V, by the share of V–V pairs that are opposed: parallel, 0; half at 4.04 Å, half at 4.67 Å and 5/9 at 7.38 Å, +4.5; none at 4.04 Å, all at 4.67 Å and 8/9 at 7.38 Å, +5.1; all at 4.04 Å, half at 4.67 Å and 5/9 at 7.38 Å, +18.1. With each relaxed and with the full k-points, the best other state lies 3.9 meV per V higher. The list leaves out further states, from +19.0 up.", "Band gap (optB86b-vdW): none, so it is a metal. The density of states at the Fermi level, averaged over about 0.1 eV, is 0.95 per eV per atom. Its spin polarisation is 74%, in favour of the majority spin."]}, "run_times": {"this_calculation": ["VASP, optB86b-vdW single point, 8 runs: from 34 s (4 atoms, 75 k-points, spin-polarised, light settings) to 24 min (8 atoms, 980 k-points, spin-polarised) on 16 vCPUs, summing to 36 min.", "VASP, optB86b-vdW single point, 2 runs (16 atoms, 128 k-points, spin-polarised, light settings): 4.6 to 5.4 min each on 32 vCPUs (Intel Xeon).", "The learned potential PET-OMat, finite-difference Hessian to precondition DFT's relaxation, 4 runs: from 8 s (8 atoms) to 12 s (4 atoms) on 4 vCPUs (AMD EPYC), summing to 41 s.", "VASP, optB86b-vdW relaxation, 4 runs (spin-polarised, 3 steps): from 2.5 min (4 atoms, 300 k-points) to 43 min (8 atoms, 980 k-points) on 16 vCPUs, summing to 59 min.", "VASP, optB86b-vdW single point with band energies (4 atoms, 1,960 k-points, bands at 196 k-points, spin-polarised): 4.8 min on 16 vCPUs (Intel Xeon).", "Together these used 32 vCPU-hours."]}}